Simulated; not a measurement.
{"formula": "Mg2TiO4", "space_group": "P4_122", "property": "Seebeck coefficient against doping and temperature", "of": {"carriers": "electrons"}, "method": {"name": "Boltzmann equation at a constant relaxation time, on HSE06's bands with spin–orbit coupling, as our own script fitted them to its levels and r²SCAN's", "program": "The DFT code and BoltzTraP2 26.3.1", "known_error": "In our only tests with gaps over 1 eV in r²SCAN, on three oxides and TiCoSb, whose gaps reach 2.2 eV, it fell short of all 14 measured coefficients, typically by a third. Our checks add no k-points between the lines that a note describes, so a value can occasionally be off by several times what they show, above all where many bands cross near an edge, as in a supercell."}, "notes": ["Each mass is that of one parabolic band with as many electrons and the same conductivity or Seebeck coefficient.", "The values without an axis are for grains of all orientations side by side.", "While one sign of carrier conducts, the coefficient depends on how the relaxation time changes with energy, and not on its length. The second set of values has scattering in proportion to the density of states, which in doped crystals missed measurements by more, nearly always falling short, and sometimes had the wrong sign.", "Doping only moves the Fermi level in the static crystal's bands, which is crude at 10²¹ per cm³. Phonon drag and polarons are left out, and whether the crystal can be so doped or so heated isn't calculated.", "The remaining notes are on the crystal's structure and ground state.", "In a wide-gap oxide of Ti, V, Nb, Ta, Mo or W, the gap in r²SCAN is typically 0 to 15% below the measured edge of absorption, by our tests."], "caution": "Some of these results are doubtful; see the notes after them.", "structure": {"cell": {"a": 5.978, "c": 8.396}, "sites": [["Mg", "4a", 0, 0.2485, 0], ["Mg", "4c", 0.2521, 0.2521, 0.375], ["Ti", "4b", 0.5, 0.2365, 0], ["O", "8d", 0.0266, 0.2627, 0.7523], ["O", "8d", 0.2607, 0.4831, 0.9834]], "relaxed_in": "r²SCAN", "starting_structure": "a calculated one from the Materials Cloud three-dimensional crystals database, as copied in the data set Massive Atomic Diversity"}, "values": {"net_doping_per_cm3": [1e+18, 1e+19, 1e+20, 1e+21], "seebeck_coefficient_microvolt_per_K": {"300 K": [-680, -482, -288, -123], "600 K": [-780, -581, -384, -196], "900 K": [-830, -632, -434, -239]}, "seebeck_coefficient_with_scattering_by_density_of_states_microvolt_per_K": {"300 K": [-614, -416, -222, -57], "600 K": [-710, -512, -315, -130], "900 K": [-770, -571, -373, -181]}, "seebeck_coefficient_by_axis_microvolt_per_K": {"a": {"300 K": [-676, -478, -284, -122], "600 K": [-786, -588, -391, -206], "900 K": [-841, -642, -444, -251]}, "c": {"300 K": [-682, -484, -290, -123], "600 K": [-776, -577, -380, -190], "900 K": [-823, -625, -427, -232]}}, "conductivity_over_relaxation_time_1e18_per_ohm_m_s": {"300 K": [0.0068, 0.068, 0.66, 5.6], "600 K": [0.0048, 0.048, 0.47, 4.2], "900 K": [0.0033, 0.033, 0.33, 3.1]}, "conductivity_over_relaxation_time_by_axis_1e18_per_ohm_m_s": {"a": {"300 K": [0.0039, 0.039, 0.38, 3.1], "600 K": [0.0027, 0.027, 0.27, 2.4], "900 K": [0.002, 0.02, 0.2, 1.9]}, "c": {"300 K": [0.013, 0.13, 1.2, 11], "600 K": [0.0088, 0.088, 0.87, 7.8], "900 K": [0.006, 0.06, 0.6, 5.5]}}, "fermi_level_above_the_conduction_band_bottom_eV": {"300 K": [-0.14, -0.08, -0.02, 0.07], "600 K": [-0.35, -0.23, -0.11, 0.02], "900 K": [-0.59, -0.41, -0.23, -0.04]}, "conductivity_mass_in_electron_masses": {"300 K": [4.2, 4.2, 4.2, 5.0], "600 K": [5.9, 5.9, 6.0, 6.7], "900 K": [8.4, 8.4, 8.5, 9.2]}, "seebeck_mass_in_electron_masses": {"300 K": [4.2, 4.2, 4.3, 4.6], "600 K": [4.6, 4.6, 4.6, 4.6], "900 K": [4.5, 4.5, 4.5, 4.5]}, "highest_power_factor_over_relaxation_time_1e10_W_per_m_K2_s": {"300 K": 8.6, "600 K": 16, "900 K": 18}, "doping_at_that_power_factor_per_cm3": {"300 K": 7e+20, "600 K": 1e+21, "900 K": 1e+21}, "seebeck_coefficient_at_that_power_factor_microvolt_per_K": {"300 K": -143, "600 K": -196, "900 K": -239}, "gap_of_these_bands_eV": 5.23}, "ground_state": {"method": "r²SCAN", "program": "dft", "energy_above_hull_meV_per_atom": 5, "magnetic_order": "none"}, "notes_on_the_results": {"notes": ["The bands are r²SCAN's, corrected by a fit to HSE06's own levels at 36 k-points. Near the edges the fit misses a point that is left out of it by about 2 meV, on average.", "The bands have a gap of 5.23 eV, against a gap of 3.96 eV in r²SCAN with spin–orbit coupling.", "Within 0.3 eV of their bottom, the conduction bands have minima at Γ (one valley), at Γ (one valley, 0.10 eV higher), at a point near k = (0, 0, 0.33) (2 valleys, 0.16 eV higher), at Z (one valley, with one spin, 0.24 eV higher) and further off at other points. Here k is in the reciprocal axes of the conventional cell. Valleys with a barrier of under 15 meV between them count as one. Where the coupling parts the spins, a valley that is named for a point may lie beside it. Where two bands cross, the interpolation can make the crossing look like a valley.", "The sums count the calculated bands' states within 1.2 eV of the band edges, with BoltzTraP2's limit on the Fermi function's argument (fd._FD_XMAX) set to 60. For the second set, our script finds the mean squared velocity at each energy in bins of 0.005 meV, on up to eight randomly shifted k-meshes.", "BoltzTraP2 interpolated the bands from 195 k-points that symmetry leaves distinct, and misses further points near the edges by about 1 meV. The crystal's lattice planes lie up to 8.4 Å apart, so each k-point near a band edge was put on a line of 12 across the zone, at right angles to those planes. As a check, the sums were repeated with lines of half as many, and with a Fourier series that is smoother from one line to the next, each time with other random shifts. That changes the given tables of Seebeck coefficients and conductivities by 3% or less, with a coefficient's size taken as at least 86 μV/K and at most 500.", "The highest power factor is sought among the dopings of 10¹⁷ to 10²¹ per cm³ that give the coefficient the carriers' own sign, and leave the Fermi level within 0.5 eV of the gap. At 600 and 900 K it is still rising at one of those limits."]}, "run_times": {"this_property": ["r²SCAN+SOC single point with band energies, 7 runs (28 atoms, 36 k-points): from 21 s (bands at 5 k-points) to 2.5 min (bands at 65 k-points) on 16 vCPUs, summing to 6.9 min.", "Gaussian-process model of a hybrid's correction to the bands, 3 runs: 2 s each on 4 vCPUs (AMD EPYC), summing to 6 s.", "HSE06+SOC single point with band energies, 5 runs (28 atoms, 18 k-points, bands at 6 k-points, light settings): 2.2 to 3.1 min each on 32 vCPUs (AMD EPYC), summing to 14 min.", "BoltzTraP2, band interpolation and Boltzmann transport, 3 runs (28 atoms, 60 bands): from 63 s (195 irreducible k-points) to 69 s (109 irreducible k-points) on 4 vCPUs (AMD EPYC), summing to 3.3 min.", "BoltzTraP2, band interpolation and search for valleys (28 atoms, 60 bands, 70 irreducible k-points): 3 s on 4 vCPUs (AMD EPYC).", "Together these used 9.4 vCPU-hours."]}}